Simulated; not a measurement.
{"formula": "Y2MgZn3", "space_group": "P-3m1", "property": "relaxed structure and formation energy", "method": {"name": "r²SCAN", "program": "dft", "known_error": "On alloys and other crystals with few anions or none in our tests, it missed measured formation enthalpies by 0.05 eV per atom and volumes by 1.5% on average. Its competing phases and elements may have used any of our builds. Put on one zero, their energies agreed within 0.13 meV per atom in nine of ten, but about one magnetic run in fifty ended in another state."}, "notes": ["A learned potential took the relaxation's first steps, and DFT finished it. No distortion of lower symmetry was looked for, except any that an order of spins or orbitals brings, so the crystal may be unstable against one.", "The hull is built from a list of measured and predicted phases of these elements, in the same method. Most of those were relaxed by a learned potential and then loosely by DFT, which in a few left the potential's cell as it was.", "In our tests the cohesive energies of 22 transition metals missed by 0.4 eV per atom on average, and a compound carries its elements' errors in proportion.", "The states at the Fermi level are averaged over about 0.1 eV.", "A label such as Y1 counts that element's sites, in the structure's order.", "The formation energy is relative to hcp Y (ferromagnetic in r²SCAN, unlike the real metal; the moments lower that metal by about 40 meV per Y atom), hcp Mg and hcp Zn.", "Our list of phases has no other structure of this formula, so none was compared."], "values": {"formation_energy_eV_per_atom": -0.352, "energy_above_hull_meV_per_atom": 33, "cohesive_energy_eV_per_atom": 2.75, "band_gap_eV": 0.0, "states_at_fermi_level_per_eV_per_atom": 0.54, "unenhanced_sommerfeld_coefficient_mJ_per_K2_per_mol_of_atoms": 1.27, "density_g_per_cm3": 5.31, "volume_Å3_per_atom": 20.74, "magnetic_order": "none", "dimensions_of_bonding": 3, "is_polar": false, "nearest_neighbours_Å": {"Mg–Zn": 2.93, "Y–Zn": 2.93}, "neighbours": {"Y1": "8 Zn (6 at 3.00 and 2 at 3.08 Å) and 6 Y at 3.55 Å", "Y2": "8 Zn (2 at 2.96 and 6 at 2.97 Å) and 6 Mg at 3.44 Å", "Y3": "8 Zn at 2.93 to 3.20 Å, 3 Mg at 3.40 Å and 3 Y at 3.55 Å", "Mg": "8 Zn at 2.93 to 3.03 Å and 6 Y (3 at 3.40 and 3 at 3.44 Å)", "Zn1": "5 Y (4 at 2.96 and 1 at 3.08 Å) and 3 Mg at 2.98 Å", "Zn2": "4 Mg (1 at 2.93 and 3 at 2.99 Å) and 4 Y (1 at 2.93 and 3 at 2.97 Å)", "Zn3": "7 Y (3 at 3.00, 3 at 3.03 and 1 at 3.20 Å) and 1 Mg at 3.03 Å"}, "shortest_distances_of_other_pairs_Å": {"Zn–Zn": 3.4}, "lowest_mixture_of_other_formulas": [{"formula": "YZn2", "space_group": "Imma", "share_of_atoms": 0.5, "formation_energy_eV_per_atom": -0.453, "structure_is_by_analogy": true}, {"formula": "YMgZn", "space_group": "P-62m", "share_of_atoms": 0.5, "formation_energy_eV_per_atom": -0.317, "structure_is_from": "the Materials Project"}], "energy_above_that_mixture_meV_per_atom": 33}, "structure": {"cell": {"a": 4.876, "c": 12.088}, "sites": [["Y", "1a", 0, 0, 0], ["Y", "1b", 0, 0, 0.5], ["Y", "2d", "1/3", "2/3", 0.179], ["Mg", "2d", "1/3", "2/3", 0.6632], ["Zn", "2c", 0, 0, 0.2548], ["Zn", "2d", "1/3", "2/3", 0.4211], ["Zn", "2d", "1/3", "2/3", 0.9139]], "relaxed_in": "r²SCAN", "before_relaxation": {"source": "a calculated one from the Alexandria database", "space_group": "P-3m1", "cell": {"a": 4.901, "c": 12.201}, "sites": [["Y", "1a", 0, 0, 0], ["Y", "1b", 0, 0, 0.5], ["Y", "2d", "1/3", "2/3", 0.1796], ["Mg", "2d", "1/3", "2/3", 0.6623], ["Zn", "2c", 0, 0, 0.2551], ["Zn", "2d", "1/3", "2/3", 0.4209], ["Zn", "2d", "1/3", "2/3", 0.9149]]}}, "notes_on_the_results": {"notes": ["The relaxed crystal is itself among the listed phases, one from Alexandria.", "No lower state came from starting with parallel spins."]}, "run_times": {"relaxation_and_ground_state": ["The learned potential PET-MAD, first guess at the structure, which DFT may not use (12 atoms): 13 s on 4 vCPUs (Intel Xeon).", "r²SCAN single point, 5 runs (12 atoms): from 9 s (144 k-points, light settings) to 19 s (400 k-points) on 4 vCPUs (AMD EPYC), summing to 72 s.", "r²SCAN relaxation, 2 runs (12 atoms, 4 steps): 7 s (192 k-points) and 10 s (400 k-points) on 16 vCPUs (AMD EPYC).", "r²SCAN single point with band energies (12 atoms, 243 k-points, bands at 111 k-points): 9 s on 16 vCPUs (AMD EPYC).", "Together these used 13 vCPU-minutes."]}}